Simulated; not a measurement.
{"material": "monolayer SnO on VN(100)", "family": "contacts to monolayer semiconductors", "design": {"channel": "SnO", "contact": "VN", "face": null}, "system": "monolayer SnO on VN(100)", "channel": "SnO", "contact": "VN", "contact_structure": "rock salt", "contact_face": "(100)", "method": "One unstrained sheet on a slab of the contact, relaxed in r²SCAN+rVV10 by our DFT code, with 0.1 eV of Gaussian smearing, from a structure that the learned potential PET-MAD had chosen and relaxed. The free sheet's HSE06 band edges, with spin–orbit shifts from r²SCAN in VASP, are placed by the electrostatic potential at the sheet's innermost atoms. The values are the cells' weighted mean.", "check_against_measurements": {"summary": "Against published spectra of 18 monolayers on clean conductors (such as those of Bruix et al.), hole barriers were 0.20 eV off (root mean square, and 0.64 at worst), and the change from one channel to another 0.13 eV off, while three monolayer transistors' electron barriers (Xing et al. and Liu et al.) were 0.16 to 0.63 eV under the calculated ones. The change from one contact to another is much less sure: in those spectra it was 0.23 eV off, no better than predicting no change (0.20), and in devices, mostly of thicker flakes that were calculated as one sheet, it was 0.34 eV off against 0.42, a gain that rests on one laboratory's series, with only 5 of 14 large calculated changes measured at half their size or more. One more measured contact gave no result, as its relaxation didn't settle. A later comparison, with one spectrum each of MoSSe, WSSe, PtTe₂, phosphorene, arsenene and PbI₂ (such as that of Sakano et al.), was worse: their hole barriers were 0.38 eV off (0.73 for phosphorene), and a change of channel 0.41 eV, against 0.73 for predicting none. Beyond those, only the dichalcogenides of Mo and W, PtSe₂, InSe and GaSe were compared. The other properties, the metallic compounds and most of the other contacts weren't.", "properties": {"electron barrier": {"bar": "missed, with an error of 0.23 eV in a change of contact in spectra, against 0.20 for predicting no change, though it met the bar in devices and, over all the spectra, for a change of channel", "least_change_taken_as_resolved": "0.45 eV"}, "hole barrier": {"bar": "missed, with an error of 0.23 eV in a change of contact in spectra, against 0.20 for predicting no change, though it met the bar in devices and, over all the spectra, for a change of channel", "least_change_taken_as_resolved": "0.45 eV"}}, "failed": {"a barrier's change between two contacts, against spectra": "an error in a change of 0.23 eV, against a bar of 0.40 and 0.20 for predicting no change, though it beat that against devices"}}, "limits": "This is an ideal, clean and static contact to an undoped sheet, unlike a metal that is evaporated straight onto one. The free sheet's edges are moved rigidly, which leaves out the contact's screening of the gap and the mixing of their states. Barriers read from transistors can be far lower. Only pure Fe, Co and Ni have spin, and no charge density wave is looked for. The sheet can shift one thin slab's work function by up to about 0.3 eV.", "caution": "Some of these results are doubtful; see the notes after them.", "definitions": "The electron barrier is the sheet's conduction edge less the Fermi level, and the hole barrier the Fermi level less its valence edge. The spacing is between the two facing planes of atoms. The work of separation parts the two without letting either relax.", "free_sheet": {"structure": "litharge type", "lattice_A": [3.755, 3.755], "ionisation_energy_eV": 6.131, "electron_affinity_eV": 2.143}, "values": {"electron_barrier_eV": 1.417, "hole_barrier_eV": 2.572, "work_function_of_slab_underside_eV": 3.775, "vacuum_level_change_on_adding_sheet_eV": -0.166, "rigid_work_of_separation_J_per_m2": 0.533, "spacing_between_outer_planes_A": 2.941}, "cells": [{"contact_thickness": "5 planes", "contact_strains": [0.0259, 0.0259], "area_A2": 70.5, "weight": 0.5, "values": {"electron_barrier_eV": 1.417, "hole_barrier_eV": 2.572, "work_function_of_slab_underside_eV": 3.755, "vacuum_level_change_on_adding_sheet_eV": -0.148, "rigid_work_of_separation_J_per_m2": 0.457, "spacing_between_outer_planes_A": 3.008}, "largest_force_eV_per_A": 0.027, "structure_from_learned_potential": {"cell_A": [[3.755, 7.51, 0.0], [-7.51, 3.755, 0.0], [0.0, 0.0, 27.77]], "symbols": ["Sn", "Sn", "O", "O", "Sn", "Sn", "O", "O", "Sn", "Sn", "O", "O", "Sn", "Sn", "O", "O", "Sn", "Sn", "O", "O", "V", "V", "V", "V", "V", "V", "V", "V", "N", "N", "N", "N", "N", "N", "N", "N", "V", "V", "V", "V", "V", "V", "V", "V", "N", "N", "N", "N", "N", "N", "N", "N", "V", "V", "V", "V", "V", "V", "V", "V", "N", "N", "N", "N", "N", "N", "N", "N", "V", "V", "V", "V", "V", "V", "V", "V", "N", "N", "N", "N", "N", "N", "N", "N", "V", "V", "V", "V", "V", "V", "V", "V", "N", "N", "N", "N", "N", "N", "N", "N"], "positions_A": [[-4.165, 12.463, 20.754], [-2.254, 14.34, 18.374], [-4.14, 14.324, 19.53], [-2.308, 12.464, 19.548], [-4.14, 16.161, 20.77], [-2.295, 18.051, 18.412], [-4.152, 18.042, 19.584], [-2.257, 16.176, 19.57], [-0.435, 8.693, 20.724], [1.491, 10.552, 18.401], [-0.445, 10.568, 19.532], [1.459, 8.692, 19.553], [-0.433, 12.419, 20.747], [1.498, 14.239, 18.394], [-0.386, 14.276, 19.529], [1.475, 12.394, 19.632], [-0.378, 16.154, 20.743], [1.407, 18.096, 18.397], [-0.435, 18.069, 19.63], [1.464, 16.166, 19.5], [1.024, 6.701, 15.076], [1.824, 3.575, 15.075], [-3.057, 8.368, 15.042], [-1.606, 5.754, 15.053], [-1.262, 2.786, 15.074], [0.332, 0.012, 15.05], [-4.613, 4.778, 15.027], [-3.821, 1.783, 15.029], [0.963, 1.823, 15.256], [-5.574, 2.778, 15.215], [-2.858, 3.797, 15.217], [-1.897, 0.969, 15.256], [-4.666, 9.423, 15.237], [-3.754, 6.566, 15.254], [-0.929, 7.529, 15.262], [-0.01, 4.68, 15.246], [-1.877, 0.939, 13.176], [2.816, 5.632, 13.176], [-5.632, 2.816, 13.176], [-0.939, 7.51, 13.176], [0.0, 4.694, 13.176], [0.939, 1.877, 13.176], [-3.755, 6.571, 13.176], [-2.816, 3.755, 13.176], [-5.632, 7.51, 13.175], [-4.694, 4.694, 13.175], [-1.877, 5.632, 13.175], [-0.939, 2.816, 13.175], [-7.51, 3.755, 13.175], [-2.816, 8.448, 13.175], [-3.755, 1.877, 13.175], [0.939, 6.571, 13.175], [-0.939, 2.816, 11.205], [0.0, 0.0, 11.205], [-4.694, 4.694, 11.205], [-3.755, 1.877, 11.205], [0.939, 6.571, 11.205], [1.877, 3.755, 11.205], [-2.816, 8.448, 11.205], [-1.877, 5.632, 11.205], [-4.694, 9.387, 11.112], [-3.755, 6.571, 11.112], [-0.939, 7.51, 11.112], [0.0, 4.694, 11.112], [-6.571, 5.632, 11.112], [-5.632, 2.816, 11.112], [-2.816, 3.755, 11.112], [-1.877, 0.939, 11.112], [0.0, 4.694, 9.01], [0.939, 1.877, 9.01], [-3.755, 6.571, 9.01], [-2.816, 3.755, 9.01], [-1.877, 0.939, 9.01], [2.816, 5.632, 9.01], [-5.632, 2.816, 9.01], [-0.939, 7.51, 9.01], [0.0, 0.0, 9.123], [-2.816, 8.448, 9.123], [-3.755, 1.877, 9.123], [0.939, 6.571, 9.123], [-5.632, 7.51, 9.123], [-4.694, 4.694, 9.123], [-1.877, 5.632, 9.123], [-0.939, 2.816, 9.123], [0.939, 6.571, 7.227], [1.877, 3.755, 7.227], [-2.816, 8.448, 7.227], [-1.877, 5.632, 7.227], [-0.939, 2.816, 7.227], [0.0, 0.0, 7.227], [-4.694, 4.694, 7.227], [-3.755, 1.877, 7.227], [0.939, 1.877, 7.0], [-5.632, 2.816, 7.0], [-2.816, 3.755, 7.0], [-1.877, 0.939, 7.0], [2.816, 5.632, 7.0], [-3.755, 6.571, 7.0], [-0.939, 7.51, 7.0], [0.0, 4.694, 7.0]]}, "structure_after_dft": {"cell_A": [[3.755, 7.51, 0.0], [-7.51, 3.755, 0.0], [0.0, 0.0, 27.77]], "symbols": ["Sn", "Sn", "O", "O", "Sn", "Sn", "O", "O", "Sn", "Sn", "O", "O", "Sn", "Sn", "O", "O", "Sn", "Sn", "O", "O", "V", "V", "V", "V", "V", "V", "V", "V", "N", "N", "N", "N", "N", "N", "N", "N", "V", "V", "V", "V", "V", "V", "V", "V", "N", "N", "N", "N", "N", "N", "N", "N", "V", "V", "V", "V", "V", "V", "V", "V", "N", "N", "N", "N", "N", "N", "N", "N", "V", "V", "V", "V", "V", "V", "V", "V", "N", "N", "N", "N", "N", "N", "N", "N", "V", "V", "V", "V", "V", "V", "V", "V", "N", "N", "N", "N", "N", "N", "N", "N"], "positions_A": [[-4.085, 12.617, 20.596], [-2.194, 14.526, 18.261], [-4.035, 14.504, 19.46], [-2.223, 12.63, 19.392], [-4.092, 16.389, 20.605], [-2.233, 18.234, 18.259], [-4.089, 18.282, 19.422], [-2.207, 16.377, 19.434], [-0.336, 8.94, 20.507], [1.656, 10.727, 18.191], [-0.309, 10.758, 19.217], [1.568, 8.874, 19.368], [-0.311, 12.57, 20.509], [1.557, 14.495, 18.204], [-0.316, 14.48, 19.39], [1.587, 12.593, 19.38], [-0.307, 16.373, 20.583], [1.467, 18.292, 18.172], [-0.384, 18.251, 19.442], [1.534, 16.412, 19.366], [1.207, 6.69, 15.155], [1.628, 3.626, 15.156], [-3.032, 8.381, 15.099], [-1.651, 5.726, 15.108], [-1.231, 2.795, 15.133], [0.269, 0.03, 15.109], [-4.518, 4.789, 15.086], [-3.928, 1.792, 15.082], [0.927, 1.839, 15.31], [-5.603, 2.766, 15.274], [-2.861, 3.808, 15.289], [-1.87, 0.976, 15.306], [-4.666, 9.396, 15.317], [-3.787, 6.586, 15.31], [-0.892, 7.506, 15.303], [-0.02, 4.683, 15.318], [-1.877, 0.939, 13.241], [2.816, 5.632, 13.241], [-5.632, 2.816, 13.241], [-0.939, 7.51, 13.241], [0.0, 4.694, 13.241], [0.939, 1.877, 13.241], [-3.755, 6.571, 13.241], [-2.816, 3.755, 13.241], [-5.632, 7.51, 13.218], [-4.694, 4.694, 13.218], [-1.877, 5.632, 13.218], [-0.939, 2.816, 13.218], [-7.51, 3.755, 13.218], [-2.816, 8.448, 13.218], [-3.755, 1.877, 13.218], [0.939, 6.571, 13.218], [-0.939, 2.816, 11.191], [0.0, 0.0, 11.191], [-4.694, 4.694, 11.191], [-3.755, 1.877, 11.191], [0.939, 6.571, 11.191], [1.877, 3.755, 11.191], [-2.816, 8.448, 11.191], [-1.877, 5.632, 11.191], [-4.694, 9.387, 11.208], [-3.755, 6.571, 11.208], [-0.939, 7.51, 11.208], [0.0, 4.694, 11.208], [-6.571, 5.632, 11.208], [-5.632, 2.816, 11.208], [-2.816, 3.755, 11.208], [-1.877, 0.939, 11.208], [0.0, 4.694, 9.173], [0.939, 1.877, 9.173], [-3.755, 6.571, 9.173], [-2.816, 3.755, 9.173], [-1.877, 0.939, 9.173], [2.816, 5.632, 9.173], [-5.632, 2.816, 9.173], [-0.939, 7.51, 9.173], [0.0, 0.0, 9.192], [-2.816, 8.448, 9.192], [-3.755, 1.877, 9.192], [0.939, 6.571, 9.192], [-5.632, 7.51, 9.192], [-4.694, 4.694, 9.192], [-1.877, 5.632, 9.192], [-0.939, 2.816, 9.192], [0.939, 6.571, 7.319], [1.877, 3.755, 7.319], [-2.816, 8.448, 7.319], [-1.877, 5.632, 7.319], [-0.939, 2.816, 7.319], [0.0, 0.0, 7.319], [-4.694, 4.694, 7.319], [-3.755, 1.877, 7.319], [0.939, 1.877, 7.088], [-5.632, 2.816, 7.088], [-2.816, 3.755, 7.088], [-1.877, 0.939, 7.088], [2.816, 5.632, 7.088], [-3.755, 6.571, 7.088], [-0.939, 7.51, 7.088], [0.0, 4.694, 7.088]]}}, {"contact_thickness": "6 planes", "contact_strains": [0.0259, 0.0259], "area_A2": 70.5, "weight": 0.5, "values": {"electron_barrier_eV": 1.416, "hole_barrier_eV": 2.572, "work_function_of_slab_underside_eV": 3.796, "vacuum_level_change_on_adding_sheet_eV": -0.184, "rigid_work_of_separation_J_per_m2": 0.609, "spacing_between_outer_planes_A": 2.874}, "largest_force_eV_per_A": 0.023, "structure_from_learned_potential": {"cell_A": [[3.755, 7.51, 0.0], [-7.51, 3.755, 0.0], [0.0, 0.0, 29.933]], "symbols": ["Sn", "Sn", "O", "O", "Sn", "Sn", "O", "O", "Sn", "Sn", "O", "O", "Sn", "Sn", "O", "O", "Sn", "Sn", "O", "O", "V", "V", "V", "V", "V", "V", "V", "V", "N", "N", "N", "N", "N", "N", "N", "N", "V", "V", "V", "V", "V", "V", "V", "V", "N", "N", "N", "N", "N", "N", "N", "N", "V", "V", "V", "V", "V", "V", "V", "V", "N", "N", "N", "N", "N", "N", "N", "N", "V", "V", "V", "V", "V", "V", "V", "V", "N", "N", "N", "N", "N", "N", "N", "N", "V", "V", "V", "V", "V", "V", "V", "V", "N", "N", "N", "N", "N", "N", "N", "N", "V", "V", "V", "V", "V", "V", "V", "V", "N", "N", "N", "N", "N", "N", "N", "N"], "positions_A": [[-0.168, 10.302, 22.89], [1.73, 12.216, 20.55], [-0.166, 12.192, 21.705], [1.697, 10.331, 21.715], [-0.161, 14.038, 22.933], [1.7, 15.901, 20.556], [-0.162, 15.891, 21.713], [1.729, 14.049, 21.765], [3.585, 6.525, 22.887], [5.473, 8.434, 20.563], [3.575, 8.427, 21.757], [5.463, 6.532, 21.675], [3.561, 10.304, 22.921], [5.48, 12.111, 20.543], [3.602, 12.17, 21.691], [5.454, 10.284, 21.783], [3.631, 14.036, 22.903], [5.469, 15.932, 20.545], [3.592, 15.914, 21.739], [5.49, 14.014, 21.675], [0.815, 6.497, 17.124], [1.767, 3.86, 17.156], [-2.608, 8.488, 17.165], [-1.833, 5.458, 17.159], [-0.856, 2.906, 17.121], [0.116, -0.017, 17.121], [-4.852, 4.631, 17.156], [-3.831, 1.964, 17.122], [0.907, 1.905, 17.361], [-5.637, 2.81, 17.435], [-2.828, 3.72, 17.343], [-1.864, 0.953, 17.208], [-4.701, 9.422, 17.296], [-3.756, 6.565, 17.238], [-0.909, 7.5, 17.365], [-0.019, 4.697, 17.442], [-1.877, 0.939, 15.358], [2.816, 5.632, 15.358], [-5.632, 2.816, 15.358], [-0.939, 7.51, 15.358], [0.0, 4.694, 15.358], [0.939, 1.877, 15.358], [-3.755, 6.571, 15.358], [-2.816, 3.755, 15.358], [-5.632, 7.51, 15.226], [-4.694, 4.694, 15.226], [-1.877, 5.632, 15.226], [-0.939, 2.816, 15.226], [-7.51, 3.755, 15.226], [-2.816, 8.448, 15.226], [-3.755, 1.877, 15.226], [0.939, 6.571, 15.226], [-0.939, 2.816, 13.09], [0.0, 0.0, 13.09], [-4.694, 4.694, 13.09], [-3.755, 1.877, 13.09], [0.939, 6.571, 13.09], [1.877, 3.755, 13.09], [-2.816, 8.448, 13.09], [-1.877, 5.632, 13.09], [-4.694, 9.387, 13.239], [-3.755, 6.571, 13.239], [-0.939, 7.51, 13.239], [0.0, 4.694, 13.239], [-6.571, 5.632, 13.239], [-5.632, 2.816, 13.239], [-2.816, 3.755, 13.239], [-1.877, 0.939, 13.239], [0.0, 4.694, 11.269], [0.939, 1.877, 11.269], [-3.755, 6.571, 11.269], [-2.816, 3.755, 11.269], [-1.877, 0.939, 11.269], [2.816, 5.632, 11.269], [-5.632, 2.816, 11.269], [-0.939, 7.51, 11.269], [0.0, 0.0, 11.107], [-2.816, 8.448, 11.107], [-3.755, 1.877, 11.107], [0.939, 6.571, 11.107], [-5.632, 7.51, 11.107], [-4.694, 4.694, 11.107], [-1.877, 5.632, 11.107], [-0.939, 2.816, 11.107], [0.939, 6.571, 9.002], [1.877, 3.755, 9.002], [-2.816, 8.448, 9.002], [-1.877, 5.632, 9.002], [-0.939, 2.816, 9.002], [0.0, 0.0, 9.002], [-4.694, 4.694, 9.002], [-3.755, 1.877, 9.002], [0.939, 1.877, 9.118], [-5.632, 2.816, 9.118], [-2.816, 3.755, 9.118], [-1.877, 0.939, 9.118], [2.816, 5.632, 9.118], [-3.755, 6.571, 9.118], [-0.939, 7.51, 9.118], [0.0, 4.694, 9.118], [-1.877, 0.939, 7.226], [2.816, 5.632, 7.226], [-5.632, 2.816, 7.226], [-0.939, 7.51, 7.226], [0.0, 4.694, 7.226], [0.939, 1.877, 7.226], [-3.755, 6.571, 7.226], [-2.816, 3.755, 7.226], [-5.632, 7.51, 7.0], [-4.694, 4.694, 7.0], [-1.877, 5.632, 7.0], [-0.939, 2.816, 7.0], [-7.51, 3.755, 7.0], [-2.816, 8.448, 7.0], [-3.755, 1.877, 7.0], [0.939, 6.571, 7.0]]}, "structure_after_dft": {"cell_A": [[3.755, 7.51, 0.0], [-7.51, 3.755, 0.0], [0.0, 0.0, 29.933]], "symbols": ["Sn", "Sn", "O", "O", "Sn", "Sn", "O", "O", "Sn", "Sn", "O", "O", "Sn", "Sn", "O", "O", "Sn", "Sn", "O", "O", "V", "V", "V", "V", "V", "V", "V", "V", "N", "N", "N", "N", "N", "N", "N", "N", "V", "V", "V", "V", "V", "V", "V", "V", "N", "N", "N", "N", "N", "N", "N", "N", "V", "V", "V", "V", "V", "V", "V", "V", "N", "N", "N", "N", "N", "N", "N", "N", "V", "V", "V", "V", "V", "V", "V", "V", "N", "N", "N", "N", "N", "N", "N", "N", "V", "V", "V", "V", "V", "V", "V", "V", "N", "N", "N", "N", "N", "N", "N", "N", "V", "V", "V", "V", "V", "V", "V", "V", "N", "N", "N", "N", "N", "N", "N", "N"], "positions_A": [[-0.003, 10.303, 22.49], [1.85, 12.278, 20.2], [-0.001, 12.233, 21.399], [1.842, 10.389, 21.306], [-0.007, 14.096, 22.592], [1.81, 15.954, 20.199], [-0.013, 15.96, 21.4], [1.856, 14.102, 21.397], [3.742, 6.626, 22.49], [5.684, 8.484, 20.2], [3.794, 8.491, 21.306], [5.624, 6.587, 21.283], [3.707, 10.336, 22.492], [5.644, 12.159, 20.201], [3.746, 12.218, 21.285], [5.638, 10.335, 21.402], [3.785, 14.103, 22.49], [5.624, 15.975, 20.044], [3.698, 15.947, 21.306], [5.651, 14.049, 21.306], [0.869, 6.647, 17.18], [1.823, 4.064, 17.258], [-2.507, 8.505, 17.261], [-1.825, 5.321, 17.26], [-0.872, 2.737, 17.18], [-0.076, -0.074, 17.18], [-5.005, 4.644, 17.258], [-3.676, 1.947, 17.18], [0.888, 1.918, 17.381], [-5.63, 2.818, 17.429], [-2.855, 3.704, 17.383], [-1.877, 0.935, 17.328], [-4.652, 9.434, 17.382], [-3.757, 6.568, 17.242], [-0.89, 7.47, 17.382], [-0.001, 4.692, 17.428], [-1.877, 0.939, 15.354], [2.816, 5.632, 15.354], [-5.632, 2.816, 15.354], [-0.939, 7.51, 15.354], [0.0, 4.694, 15.354], [0.939, 1.877, 15.354], [-3.755, 6.571, 15.354], [-2.816, 3.755, 15.354], [-5.632, 7.51, 15.297], [-4.694, 4.694, 15.297], [-1.877, 5.632, 15.297], [-0.939, 2.816, 15.297], [-7.51, 3.755, 15.297], [-2.816, 8.448, 15.297], [-3.755, 1.877, 15.297], [0.939, 6.571, 15.297], [-0.939, 2.816, 13.199], [0.0, 0.0, 13.199], [-4.694, 4.694, 13.199], [-3.755, 1.877, 13.199], [0.939, 6.571, 13.199], [1.877, 3.755, 13.199], [-2.816, 8.448, 13.199], [-1.877, 5.632, 13.199], [-4.694, 9.387, 13.277], [-3.755, 6.571, 13.277], [-0.939, 7.51, 13.277], [0.0, 4.694, 13.277], [-6.571, 5.632, 13.277], [-5.632, 2.816, 13.277], [-2.816, 3.755, 13.277], [-1.877, 0.939, 13.277], [0.0, 4.694, 11.299], [0.939, 1.877, 11.299], [-3.755, 6.571, 11.299], [-2.816, 3.755, 11.299], [-1.877, 0.939, 11.299], [2.816, 5.632, 11.299], [-5.632, 2.816, 11.299], [-0.939, 7.51, 11.299], [0.0, 0.0, 11.198], [-2.816, 8.448, 11.198], [-3.755, 1.877, 11.198], [0.939, 6.571, 11.198], [-5.632, 7.51, 11.198], [-4.694, 4.694, 11.198], [-1.877, 5.632, 11.198], [-0.939, 2.816, 11.198], [0.939, 6.571, 9.117], [1.877, 3.755, 9.117], [-2.816, 8.448, 9.117], [-1.877, 5.632, 9.117], [-0.939, 2.816, 9.117], [0.0, 0.0, 9.117], [-4.694, 4.694, 9.117], [-3.755, 1.877, 9.117], [0.939, 1.877, 9.192], [-5.632, 2.816, 9.192], [-2.816, 3.755, 9.192], [-1.877, 0.939, 9.192], [2.816, 5.632, 9.192], [-3.755, 6.571, 9.192], [-0.939, 7.51, 9.192], [0.0, 4.694, 9.192], [-1.877, 0.939, 7.291], [2.816, 5.632, 7.291], [-5.632, 2.816, 7.291], [-0.939, 7.51, 7.291], [0.0, 4.694, 7.291], [0.939, 1.877, 7.291], [-3.755, 6.571, 7.291], [-2.816, 3.755, 7.291], [-5.632, 7.51, 7.051], [-4.694, 4.694, 7.051], [-1.877, 5.632, 7.051], [-0.939, 2.816, 7.051], [-7.51, 3.755, 7.051], [-2.816, 8.448, 7.051], [-3.755, 1.877, 7.051], [0.939, 6.571, 7.051]]}}], "notes_on_the_results": {"notes": ["some of the sheet's atoms lie about a bond's length from the contact's, so mixed states may lie in its gap"]}, "run_times": ["starting structure from the learned potential PET-MAD, 2 runs (100 to 116 atoms): 113 to 219 s each on 16 vCPUs (AMD EPYC).", "r²SCAN+rVV10 relaxation in our DFT code, 5 runs (100 to 116 atoms): 154 to 1,447 s each on 60 vCPUs (AMD EPYC).", "r²SCAN+rVV10 single point in our DFT code, 2 runs (100 to 116 atoms): 122 to 198 s each on 60 vCPUs (AMD EPYC).", "r²SCAN+rVV10 single points on the whole and its two parts in our DFT code, 2 runs (100 to 116 atoms): 68 to 130 s each on 60 vCPUs (AMD EPYC)."]}